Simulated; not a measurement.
{"formula": "PuSn2", "space_group": "I4_1/amd", "property": "a calculation that gave no result", "of": {"calculation": "a slab", "settings": {"faces": 3, "most_electrons": 2100, "hybrid_electrons": 1200, "states": true, "thickness": 12, "hybrid": false}, "face": "(1 0 1)", "cut": "2 of 2"}, "method": {"name": "a slab, for the crystal as relaxed in r²SCAN", "program": "dft"}, "notes": ["The remaining notes are on the crystal's structure and ground state.", "A partly filled 5f shell has several states in r²SCAN, and a calculation can end in one that is up to 0.1 eV per atom above the lowest, with another gap and another ranking of the magnetic orders. In our tests, r²SCAN's volumes for metals with moments on plutonium ran from 6% too small to 10% too large.", "The ground state's moments on plutonium are the spins alone, without the orbital moments that spin–orbit coupling brings. The real moments on plutonium, and their order, may be quite different, and in many such metals they vanish.", "DFT can miss strong correlation in the 5f bands of plutonium, so the real states at the Fermi level may be quite different.", "r²SCAN can give a metal moments that are too large, or that the real one lacks, and can choose the wrong order."], "caution": "The crystal's structure or ground state is in some doubt; see the notes after the results.", "structure": {"origin_choice": 2, "cell": {"a": 4.613, "c": 29.579}, "sites": [["Pu", "8e", 0, 0.25, 0.2995], ["Sn", "8e", 0, 0.25, 0.1236], ["Sn", "8e", 0, 0.25, 0.7879]], "relaxed_in": "r²SCAN", "starting_structure": "a calculated one from the Materials Project"}, "ground_state": {"method": "r²SCAN", "program": "dft", "energy_above_hull_meV_per_atom": 10, "magnetic_order": "antiferromagnetic"}, "notes_on_the_results": {"notes": ["The slab of (1 0 1) gave no values. A run needed more time or memory than it was given.", "The remaining notes are on the crystal's structure and ground state.", "In its magnetic order, a distortion strains the crystal by up to 0.5% and shifts atoms by up to 0.03 Å, which is averaged out in the structure that is given."]}, "run_times": {"this_calculation": ["The learned potential PET-OMat, first guess at the structure, which DFT may not use (24 atoms): 11 s on 4 vCPUs (AMD EPYC).", "The learned potential PET-OMat, screening and relaxations of candidate slabs, 3 runs (at most 96 atoms): from 65 s (1 face) to 2.5 min (9 faces) on 16 vCPUs (AMD EPYC), summing to 4.7 min.", "r²SCAN relaxation in a fixed cell, 2 runs (24 atoms, 32 k-points, spin-polarised, cell with vacuum, 4 steps): 6.5 to 8.2 min each on 16 vCPUs (AMD EPYC).", "r²SCAN relaxation in a fixed cell, 2 runs (48 atoms, 24 k-points, spin-polarised, cell with vacuum, 5 steps): 5.8 to 6.7 h each on 32 vCPUs (AMD EPYC).", "r²SCAN single point, 2 runs (24 atoms, 72 k-points, spin-polarised, cell with vacuum): 6.2 to 7.5 min each on 16 vCPUs (AMD EPYC).", "r²SCAN single point (24 atoms, 360 k-points, spin-polarised): 7.7 min on 32 vCPUs (AMD EPYC).", "r²SCAN relaxation in a fixed cell, with its SCF unconverged, 6 runs (48 atoms, 24 k-points, spin-polarised, cell with vacuum): 44 min to 2.8 h each on 16 vCPUs (AMD EPYC), summing to 8.4 h.", "r²SCAN relaxation in a fixed cell, out of memory, 2 runs (48 atoms, 24 k-points, spin-polarised, cell with vacuum): 7 to 11 s each on 32 vCPUs (AMD EPYC).", "r²SCAN single point, with its SCF unconverged, 4 runs (48 atoms, 48 k-points, spin-polarised, cell with vacuum): 52 to 92 min each on 32 vCPUs (AMD EPYC), summing to 4.9 h.", "r²SCAN single point, out of memory, 2 runs (48 atoms, 48 k-points, spin-polarised, cell with vacuum): 4 to 6 s each on 32 vCPUs (AMD EPYC).", "Together these used 704 vCPU-hours."]}}